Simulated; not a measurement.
{"property": "core-level binding energies and their shifts (XPS)", "surface": "hydroxylated monoclinic ZrO₂(-111), with 4.5 bridging OH per nm²", "species": "What this step leaves on the surface.", "step": "Later ligand exchange, on hydroxylated monoclinic ZrO₂(-111), with 4.5 bridging OH per nm²: first Hf(NEtMe)₄ binds at O–H and loses NEtMe as HNEtMe; and in this step the grafted group loses NEtMe as HNEtMe to another O–H", "equation": "O–H* + O–Hf(NEtMe)₃* → (O)₂Hf(NEtMe)₂* + HNEtMe", "notation": "A star marks what is bound to the surface. The atoms before a grafted atom count the surface's hydrogens that its ligands have taken, and it may be bonded to more. NEtMe is ethylmethylamido.", "molecules": ["Hf(NEtMe)₄, tetrakis(ethylmethylamido)hafnium (TEMAH)", "HNEtMe, ethylmethylamine"], "structure_from": "r²SCAN+rVV10 in our DFT code relaxed it, after a search with a learned potential. Nothing here shows that the step occurs, and the product may have lower forms.", "series": ["Core levels after a step on several surfaces: first Hf(NEtMe)₄ binds at X–H and loses NEtMe as HNEtMe; and in this step the grafted group loses NEtMe as HNEtMe to another X–H, changing the surface", "Core levels after a step on hydroxylated monoclinic ZrO₂(-111), with 4.5 bridging OH per nm²: first M(NEtMe)₄ binds at O–H and loses NEtMe as HNEtMe; and in this step the grafted group loses NEtMe as HNEtMe to another O–H, changing the central atom M", "Core levels after a step on hydroxylated monoclinic ZrO₂(-111), with 4.5 bridging OH per nm²: first HfL₄ binds at O–H and loses L as HL; and in this step the grafted group loses L as HL to another O–H, changing the ligand L", "Core levels after a step on hydroxylated monoclinic ZrO₂(-111), with 4.5 bridging OH per nm²: Hf(NEtMe)₄ loses one NEtMe after another, the first as it arrives from the gas, changing the number of ligands already lost"], "slab": "The slab was cut from the bulk crystal, with 3 trilayers, of which the lowest is held. Water was split on it, at places that were sought with the learned potential PET-MAD and ranked in r²SCAN+rVV10. Its back has the same ending, which is held too. Here its cell has 78 O, 36 Zr, 26 H, Hf, 6 C and 2 N in all, on 1.33 nm², which makes 0.75 of the added species per nm². Every OH bridges two Zr, whereas half of those on the like face of HfO₂ are terminal, so the two differ in their sites as well as their cation.", "definition": "A binding energy is the energy that takes one electron out of that atom's core shell, with the other electrons relaxed and the nuclei held, as in the main line of an X-ray photoelectron spectrum (XPS). It counts from the clean face's vacuum level, with the substrate's own lines held where they are on the clean face, as spectra are aligned in practice. A measured spectrum counts from the sample's Fermi level, and so lies several eV lower, so it's the distances between the lines here, the substrate's included, that compare with one. A shift is this line less the other, so that a positive one is a higher binding energy. Its initial-state part is the change in the depth of the shell's Kohn–Sham level without a hole, and its final-state part is the rest, which is negative where the hole is better screened. Satellites, multiplets and vibrations are left out.", "method": "Plane-wave PAW DFT in VASP 6.6.1, in r²SCAN, HSE06 and PBEsol, all on that one structure, with a cutoff of 450 eV, real-space projectors, Gaussian smearing of 0.05 eV, the Γ point, and the Coulomb kernel cut off across the vacuum. The PAW files are O, Zr_sv, H, Hf_sv_GW, C and N_GW. Each energy is the difference of two self-consistent total energies, with and without the hole (ΔSCF). The hole is spherical and has no spin, and the rest of the core is frozen. The runs have no spin. The electron leaves the slab. Our own classical correction turns the thin slab, with a hole in every cell, into a thick solid with one hole. It treats the hole as a charge in a layered dielectric (after Komsa and Pasquarello, Phys. Rev. Lett. 110, 095505, 2013), whose permittivity is the slab's own answer to a field in r²SCAN. With a hole the bands' fillings are held, with few or no empty bands, so VASP's warnings of too few bands and of their order are expected. The energy is minimised until a step gains under 3 meV, or for at most 16 steps (twice, if those still gain over 30), in PBEsol from the ground state's orbitals, and then in each other functional from the last one's. That aims at the state which grows out of the ground state, though where the hole pulls an empty level down, electrons can drift into it. Charges are Bader's, from critic2, and count the hole's own. They're only a rough guide to a shift, since a hole makes its atom's basin swell, and the border between two atoms of one element moves easily. So a species' gain of Bader electrons overstates what the hole draws from the slab, most of all where its atom is bonded to the surface. A bond here is a distance within about 0.4 Å of the sum of two covalent radii.", "scale": "The calculation gives only differences, so each functional is made to match one measured line of each element, which no shift depends on: Hf 4f7/2 at 14.2 eV from the Fermi level in hafnium (as given by the X-Ray Data Booklet), with HSE06 made to match r²SCAN on HfCl4 gas instead; N 1s at 405.52 eV in NH3 gas (as given by Jana and Herbert, 2023); C 1s at 290.84 eV in CH4 gas (as given by Wang and Chong, 2025); O 1s at 539.9 eV in H2O gas (as given by Ozaki et al., 2016); Zr 3d5/2 at 178.8 eV from the Fermi level in zirconium (as given by the X-Ray Data Booklet), with HSE06 made to match r²SCAN on ZrCl4 gas instead. ", "known_errors": "Our lab check was on OH, water and small molecules on oxides, half of them on TiO₂. r²SCAN missed 14 measured shifts between two lines of one element in one sample by 0.30 eV on average, or 11% of their mean size (HSE06 by 0.31 eV and PBEsol by 0.29 eV), and by 1.1 at most, and had the right sign in 14 of the 14 of 0.2 eV or more. It missed 4 distances between lines of unlike elements by 0.34 eV on average, or 0.16% (HSE06 by 0.26 eV and PBEsol by 0.53 eV), and by 0.5 at most. That met our own marks. It had no case like this one, with such a species on this sort of substrate, so these values' errors may be larger. A transition metal's own line in a compound is less sure: r²SCAN missed 6 measured shifts of Ti, Cr, Fe and Co between gases by 0.45 eV on average, or 18% (HSE06 by 0.30 eV). The scale of Hf and Zr is set in a metallic crystal, and carries over to other materials less well. On such scales r²SCAN's binding energies of gases were off from measurements by -0.1 to +0.1 eV for Sn, -1.2 to -0.3 eV for Ti, -1.1 to -0.3 eV for Cr, +0.3 to +0.4 eV for Fe and +0.2 to +0.9 eV for Co (at most 0.3%), and no other element was tested. A distance between such a line and another element's has that error too, and shifts between like compounds should be surer. On the molecules by which we chose the PAW files, r²SCAN's shifts differed on average from those of all-electron PySCF, whose whole core relaxes, by 0.04 eV for Hf (2%; 3 molecules; 0.25 eV in the final-state part alone), 0.04 eV for N (1%; 8 molecules; 0.02 eV in the final-state part alone), 0.05 eV for C (1%; 10 molecules; 0.03 eV in the final-state part alone), 0.03 eV for O (2%; 8 molecules; 0.05 eV in the final-state part alone) and 0.05 eV for Zr (2%; 4 molecules; 0.05 eV in the final-state part alone). In tests on a few insulators and semiconductors, a line moved by 0.03 eV on average and 0.16 at most with the holes twice as far apart, at the same coverage (21 holes, in PBEsol); by 0.03 eV on average and 0.10 at most with a thicker slab (9 holes, in PBEsol); by 0.01 eV on average and 0.08 at most with a finer k-mesh (15 holes, in PBEsol); by 0.03 eV on average and 0.13 at most with a cutoff of 600 eV and exact projectors (9 holes, in r²SCAN). Between our thin slabs of one compound, the distance of the substrate's own lines from each other varies by up to about 0.4 eV (0.7 in SrTiO₃). No shift of a surface species from a free molecule was checked against measurements, and such a one also has the error of the face's vacuum level. The lines are for this coverage, and include the field of the species in the other cells. In three PBEsol tests outside metals, a quarter of the coverage moved a line by 0.14 to 0.37 eV, or 14 to 27% of the species' change to the vacuum level. A line also depends on its structure: bonds 0.02 Å shorter moved one molecule's Hf 4f by 0.22 eV.", "doubts_on_the_structure": ["Each line's atom is described by its bonds in the structure that was used."], "not_calculated": "The lines of 2 further sorts of atom in or beside the species.", "substrate": {"about": "Its own lines are of a hole on one atom near the clean slab's middle, which is only 5 Å under its outermost atoms, moved by their initial-state shifts to the mean of that element's atoms there.", "binding_energy_eV": {"Zr 3d5/2": {"r²SCAN": 186.1, "HSE06": 186.12, "PBEsol": 185.78}, "O 1s": {"r²SCAN": 534.66, "HSE06": 534.63, "PBEsol": 534.83}}, "standard_deviation_of_those_atoms'_levels_in_r²SCAN_eV": {"Zr": 0.05, "O": 0.22}, "electronic_permittivity_in_the_slab's_middle_in_r²SCAN": 4.9, "change_of_the_vacuum_level_from_the_clean_face's_in_r²SCAN_eV": -0.08}, "lines": [{"line": "Hf 4f7/2", "atom": "Hf1", "which_is": "Hf in C6H16HfN2, bonded to 2 N, and to 4 O of the surface", "atoms_like_it_with_itself": 1, "bond_lengths_ang": {"N": [2.05, 2.21], "surface O": [1.93, 2.03, 2.4, 2.46]}, "height_over_the_clean_face's_outermost_heavy_atom_ang": 0.7, "binding_energy_eV": {"r²SCAN": 19.92, "HSE06": 19.88, "PBEsol": 19.66}, "shifts": [{"from": "free Hf(NEtMe)4's Hf bonded to 4 N", "eV": {"r²SCAN": -0.21, "HSE06": -0.25, "PBEsol": -0.21}, "initial-state_part_in_r²SCAN_eV": 0.62, "final-state_part_in_r²SCAN_eV": -0.83}], "in_r²SCAN": {"bader_charge_without_and_with_the_hole_e": [2.45, 2.51], "species'_gain_of_bader_electrons_with_the_hole": 0.51, "correction_for_the_hole's_images_already_included_eV": 2.61}}, {"line": "N 1s", "atom": "N2", "which_is": "N in C6H16HfN2, bonded to 2 C and Hf, and to Zr of the surface", "atoms_like_it_with_itself": 1, "bond_lengths_ang": {"C": [1.47, 1.48], "Hf": [2.21], "surface Zr": [2.42]}, "height_over_the_clean_face's_outermost_heavy_atom_ang": 1.1, "binding_energy_eV": {"r²SCAN": 402.45, "HSE06": 402.53, "PBEsol": 402.64}, "shifts": [{"from": "free Hf(NEtMe)4's N bonded to 2 C and Hf", "eV": {"r²SCAN": -0.31, "HSE06": -0.28, "PBEsol": -0.29}, "initial-state_part_in_r²SCAN_eV": 0.73, "final-state_part_in_r²SCAN_eV": -1.04}], "in_r²SCAN": {"bader_charge_without_and_with_the_hole_e": [-1.29, -1.21], "species'_gain_of_bader_electrons_with_the_hole": 0.25, "correction_for_the_hole's_images_already_included_eV": 2.65}}, {"line": "C 1s", "atom": "C3", "which_is": "C in C6H16HfN2, bonded to 3 H and N", "atoms_like_it_with_itself": 2, "bond_lengths_ang": {"H": [1.09, 1.1, 1.1], "N": [1.46]}, "height_over_the_clean_face's_outermost_heavy_atom_ang": 2.5, "binding_energy_eV": {"r²SCAN": 289.99, "HSE06": 289.99, "PBEsol": 289.98}, "shifts": [{"from": "free Hf(NEtMe)4's C bonded to 3 H and N (the mean of 4 such atoms, at 290.79 eV in r²SCAN, which lie from 290.73 to 290.92)", "eV": {"r²SCAN": -0.8, "HSE06": -0.82, "PBEsol": -0.78}, "initial-state_part_in_r²SCAN_eV": 0.02, "final-state_part_in_r²SCAN_eV": -0.82}], "in_r²SCAN": {"bader_charge_without_and_with_the_hole_e": [0.33, -0.74], "species'_gain_of_bader_electrons_with_the_hole": 0.15, "range_of_the_like_atoms'_initial-state_shifts_from_this_one_eV": [0.0, 0.25], "correction_for_the_hole's_images_already_included_eV": 2.84}}, {"line": "N 1s", "atom": "N4", "which_is": "N in C6H16HfN2, bonded to 2 C and Hf", "atoms_like_it_with_itself": 1, "bond_lengths_ang": {"C": [1.46, 1.46], "Hf": [2.05]}, "hydrogen_bonds": ["accepted from O, 2.08 Å from the H"], "height_over_the_clean_face's_outermost_heavy_atom_ang": 2.1, "binding_energy_eV": {"r²SCAN": 402.22, "HSE06": 402.24, "PBEsol": 402.43}, "shifts": [{"from": "free Hf(NEtMe)4's N bonded to 2 C and Hf", "eV": {"r²SCAN": -0.54, "HSE06": -0.57, "PBEsol": -0.5}, "initial-state_part_in_r²SCAN_eV": 0.41, "final-state_part_in_r²SCAN_eV": -0.95}], "in_r²SCAN": {"bader_charge_without_and_with_the_hole_e": [-1.3, -1.2], "species'_gain_of_bader_electrons_with_the_hole": 0.23, "correction_for_the_hole's_images_already_included_eV": 2.8}}, {"line": "C 1s", "atom": "C5", "which_is": "C in C6H16HfN2, bonded to 2 H, N and C", "atoms_like_it_with_itself": 2, "bond_lengths_ang": {"H": [1.09, 1.1], "N": [1.46], "C": [1.52]}, "height_over_the_clean_face's_outermost_heavy_atom_ang": 2.9, "binding_energy_eV": {"r²SCAN": 290.03, "HSE06": 290.05, "PBEsol": 290.07}, "shifts": [{"from": "free Hf(NEtMe)4's C bonded to 2 H, N and C", "eV": {"r²SCAN": -0.79, "HSE06": -0.8, "PBEsol": -0.76}, "initial-state_part_in_r²SCAN_eV": 0.06, "final-state_part_in_r²SCAN_eV": -0.85}], "in_r²SCAN": {"bader_charge_without_and_with_the_hole_e": [0.43, -0.74], "species'_gain_of_bader_electrons_with_the_hole": 0.15, "range_of_the_like_atoms'_initial-state_shifts_from_this_one_eV": [0.0, 0.23], "correction_for_the_hole's_images_already_included_eV": 2.93}}, {"line": "C 1s", "atom": "C6", "which_is": "C in C6H16HfN2, bonded to 3 H and C", "atoms_like_it_with_itself": 2, "bond_lengths_ang": {"H": [1.09, 1.09, 1.09], "C": [1.52]}, "height_over_the_clean_face's_outermost_heavy_atom_ang": 4.4, "binding_energy_eV": {"r²SCAN": 289.52, "HSE06": 289.52, "PBEsol": 289.55}, "shifts": [{"from": "free Hf(NEtMe)4's C bonded to 3 H and C", "eV": {"r²SCAN": -0.59, "HSE06": -0.59, "PBEsol": -0.56}, "initial-state_part_in_r²SCAN_eV": 0.11, "final-state_part_in_r²SCAN_eV": -0.7}], "in_r²SCAN": {"bader_charge_without_and_with_the_hole_e": [0.01, -1.09], "species'_gain_of_bader_electrons_with_the_hole": 0.14, "range_of_the_like_atoms'_initial-state_shifts_from_this_one_eV": [0.0, 0.14], "correction_for_the_hole's_images_already_included_eV": 3.13}}, {"line": "O 1s", "atom": "O7", "which_is": "surface O bonded to 3 Zr, and to Hf of the species", "atoms_like_it_with_itself": 2, "bond_lengths_ang": {"Zr": [2.13, 2.21, 2.36], "species Hf": [2.46]}, "height_over_the_clean_face's_outermost_heavy_atom_ang": -1.0, "binding_energy_eV": {"r²SCAN": 534.26, "HSE06": 534.27, "PBEsol": 534.45}, "shifts": [{"from": "the substrate's own line", "eV": {"r²SCAN": -0.4, "HSE06": -0.36, "PBEsol": -0.37}, "initial-state_part_in_r²SCAN_eV": -0.28, "final-state_part_in_r²SCAN_eV": -0.12}], "in_r²SCAN": {"bader_charge_without_and_with_the_hole_e": [-1.36, -0.84], "range_of_the_like_atoms'_initial-state_shifts_from_this_one_eV": [0.0, 0.18], "correction_for_the_hole's_images_already_included_eV": 2.41}}, {"line": "Zr 3d5/2", "atom": "Zr8", "which_is": "surface Zr bonded to 6 O, and to N of the species", "atoms_like_it_with_itself": 1, "bond_lengths_ang": {"O": [2.1, 2.1, 2.16, 2.18, 2.21, 2.22], "species N": [2.42]}, "height_over_the_clean_face's_outermost_heavy_atom_ang": -1.3, "binding_energy_eV": {"r²SCAN": 185.99, "HSE06": 186.02, "PBEsol": 185.68}, "shifts": [{"from": "the substrate's own line", "eV": {"r²SCAN": -0.11, "HSE06": -0.11, "PBEsol": -0.1}, "initial-state_part_in_r²SCAN_eV": -0.08, "final-state_part_in_r²SCAN_eV": -0.03}], "in_r²SCAN": {"bader_charge_without_and_with_the_hole_e": [2.62, 2.64], "correction_for_the_hole's_images_already_included_eV": 2.41}}, {"line": "O 1s", "atom": "O9", "which_is": "surface O bonded to 2 Zr, and to Hf of the species", "atoms_like_it_with_itself": 1, "bond_lengths_ang": {"Zr": [2.05, 2.18], "species Hf": [2.03]}, "height_over_the_clean_face's_outermost_heavy_atom_ang": -0.4, "binding_energy_eV": {"r²SCAN": 534.21, "HSE06": 534.21, "PBEsol": 534.41}, "shifts": [{"from": "the substrate's own line", "eV": {"r²SCAN": -0.45, "HSE06": -0.42, "PBEsol": -0.42}, "initial-state_part_in_r²SCAN_eV": -0.52, "final-state_part_in_r²SCAN_eV": 0.07}], "in_r²SCAN": {"bader_charge_without_and_with_the_hole_e": [-1.28, -0.79], "correction_for_the_hole's_images_already_included_eV": 2.46}}, {"line": "O 1s", "atom": "O10", "which_is": "surface O bonded to Zr, and to Hf of the species", "atoms_like_it_with_itself": 1, "bond_lengths_ang": {"Zr": [2.02], "species Hf": [1.93]}, "height_over_the_clean_face's_outermost_heavy_atom_ang": 0.6, "binding_energy_eV": {"r²SCAN": 533.56, "HSE06": 533.51, "PBEsol": 533.76}, "shifts": [{"from": "the substrate's own line", "eV": {"r²SCAN": -1.1, "HSE06": -1.12, "PBEsol": -1.07}, "initial-state_part_in_r²SCAN_eV": -1.15, "final-state_part_in_r²SCAN_eV": 0.05}], "in_r²SCAN": {"bader_charge_without_and_with_the_hole_e": [-1.23, -0.74], "correction_for_the_hole's_images_already_included_eV": 2.54}}], "agreement_of_the_functionals": {"shifts_whose_sign_they_agree_on": 10, "shifts_whose_sign_they_disagree_on": 0, "their_mean_span": "0.04 eV, or 7% of the shifts' mean size"}, "clean_face's_top_atoms'_binding_energies_in_r²SCAN_eV": ["O bonded to H and 2 Zr, 0.0 Å deep: 535.68", "O bonded to H and 2 Zr, 0.3 Å deep: 536.22", "Zr bonded to 7 O, 1.2 Å deep: 186.55", "O bonded to 3 Zr, 1.2 Å deep: 534.07", "Zr bonded to 6 O, 1.7 Å deep: 185.88", "O bonded to 4 Zr, 2.6 Å deep: 534.58", "Zr bonded to 7 O, 2.0 Å deep: 186.24", "O bonded to 3 Zr, 1.8 Å deep: 534.34", "O bonded to 3 Zr, 2.8 Å deep: 534.17"], "structure": {"about": "In Å, with z along the outward normal. The atoms with lines are numbered, and the rest of the species and the slab's nearest atoms follow.", "cell_ang": [[11.97, 0.0, 0.0], [-4.981, 11.115, 0.0], [0.0, 0.0, 25.0]], "atoms": ["Hf1 0.00 0.00 0.00", "N2 -1.01 1.91 0.43", "C3 2.52 0.44 1.79", "N4 1.41 -0.42 1.43", "C5 1.32 -1.61 2.28", "C6 0.94 -1.31 3.72", "O7 -1.73 0.41 -1.70", "Zr8 -0.69 2.34 -1.93", "O9 1.06 1.34 -1.10", "O10 -1.11 -1.58 -0.04", "C -0.53 4.23 1.40", "C -0.20 2.74 1.35", "C -2.42 1.93 0.84", "H -1.58 4.41 1.61", "H -0.28 4.72 0.46", "H 0.06 4.70 2.19", "H 0.85 2.63 1.05", "H -0.29 2.33 2.37", "H -2.52 1.81 1.92", "H -2.96 1.10 0.37", "H -2.93 2.87 0.56", "H -0.01 -0.79 3.76", "H 1.69 -0.70 4.22", "H 0.85 -2.24 4.29", "H 2.29 -2.14 2.25", "H 0.58 -2.28 1.84", "H 2.68 1.20 1.01", "H 3.45 -0.14 1.88", "H 2.37 0.96 2.74", "Zr -1.28 -1.88 -2.03", "Zr 2.06 0.48 -2.66", "H 2.51 -1.33 -0.09", "O 0.32 1.46 -3.55", "O 0.71 3.91 -1.93", "Zr -3.68 0.70 -2.50", "O -1.82 4.14 -1.55", "O -2.47 2.35 -3.25", "O 0.75 -1.09 -2.00", "O -3.29 -1.32 -2.93", "O -2.55 -3.44 -1.59", "O 3.01 2.40 -3.03", "O 2.97 -2.00 -0.62", "Zr -0.55 5.64 -2.33", "O 3.90 0.40 -1.60", "O 0.00 -3.61 -1.96", "O -4.73 4.96 -0.91", "H -4.24 5.59 -0.38", "O -4.77 2.49 -2.19", "Zr -3.60 4.15 -2.65", "O -1.69 0.40 -5.27", "O -5.57 0.11 -1.86"]}, "run_times": ["the ground state of a slab in VASP, in PBEsol and then r²SCAN and then HSE06, with its answer to a field (149 atoms): 3,442 s on 16 vCPUs (AMD EPYC).", "a core hole of a slab in VASP, in PBEsol and then r²SCAN and then HSE06, 10 runs (149 atoms): 2,022 to 3,250 s each on 16 vCPUs (AMD EPYC, Intel Xeon)."]}